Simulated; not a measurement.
{"formula": "Ba2CrHfO6", "space_group": "I4/mmm", "property": "altermagnetism and spin splitting", "method": {"name": "r²SCAN+U (U = 1 eV on Cr)", "program": "dft", "known_error": "Its classing of a given order agreed with a second analysis for all 137 antiferromagnets in our tests, so it is as sure as the calculated order and structure."}, "notes": ["The values leave out spin–orbit coupling.", "The remaining notes are on the crystal's structure and ground state.", "r²SCAN+U can choose the wrong magnetic order, or give one to a crystal that really has none.", "With a U, an order of the d orbitals can distort a crystal far more than it really does."], "caution": "The crystal's structure or ground state is in some doubt; see the notes after the results.", "values": {"is_altermagnet": false, "largest_spin_moment_within_a_sphere_μB": 1.7}, "structure": {"cell": {"a": 5.681, "c": 8.184}, "sites": [["Ba", "4d", 0, 0.5, 0.25], ["Cr", "2a", 0, 0, 0], ["Hf", "2b", 0, 0, 0.5], ["O", "4e", 0, 0, 0.2463], ["O", "8h", 0.239, 0.239, 0]], "relaxed_in": "r²SCAN+U (U = 1 eV on Cr)", "starting_structure": "a calculated one from the Alexandria database"}, "ground_state": {"method": "r²SCAN+U", "program": "dft", "energy_above_hull_meV_per_atom": 56, "magnetic_order": "antiferromagnetic"}, "notes_on_the_results": {"notes": ["In the calculated order, spins are parallel out to 5.68 Å, and opposed in all of the Cr–Cr pairs at 5.73 Å and in none at 8.03 Å. The real crystal's pattern can be another.", "It isn't an altermagnet, since a translation takes one spin's atoms to the other's, which makes the two spins' bands the same at every k-point. None of the orders that were searched is one.", "The remaining notes are on the crystal's structure and ground state.", "The crystal's relaxation began in space group Fm-3m with 10 atoms in the primitive cell, and didn't keep that symmetry.", "Against the structure on which the magnetic orders were first compared, the lowest one's relaxation strains the crystal by up to 1.3%.", "In our tests on oxides of tetravalent or pentavalent Cr, so narrow a gap in r²SCAN with a U was typically a quarter of HSE06's. So it may be several times too narrow, though the only one that we could set against measurement was too wide."]}}